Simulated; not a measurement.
{"formula": "Fe6RhPd", "space_group": "Cmmm", "property": "optical response and colour of a metal", "method": {"name": "r²SCAN", "program": "dft", "known_error": "In our tests on 21 metals, its reflectance near 633 nm missed the measured one by 4 percentage points in the median, but by 19 to 28 in copper, TiN and AuAl₂, and in an earlier test by 38 in VN."}, "notes": ["The spectrum is that of independent particles, without local fields or spin–orbit coupling. The free electrons' damping isn't calculated, but taken as 0.1 eV. The transitions between bands are smeared by 0.1 eV, and their lifetimes, which would smooth peaks and dips, are left out.", "A reflectance is a flat surface's at normal incidence, and the colour is that of its mirror reflection in daylight. They and ε are means over polarisations. The film is free-standing and has that mean ε, and the sunlight is AM1.5G. The sphere is far smaller than the wavelength, and a value for a range is a mean over photon energy. The dip is the lowest clear local minimum from 390 to 750 nm, and its place is only rough.", "These are the figures of the magnetic order that is given, and can change much with that order. The plasma energy and colour can be far off if the moments are false.", "The lowest plasmon is taken as the first energy at which ε₁ rises through zero with an ε₂ under 2, or under 5 if that zero is sharp.", "The remaining notes are on the crystal's structure and ground state.", "r²SCAN puts the magnetic metals Cr, Fe and Co too low in energy beside many of their compounds, so one that has been made can seem unstable, most of all where that element is among its competing phases.", "r²SCAN can give a metal moments that are too large, or that the real one lacks, and can choose the wrong order."], "caution": "The crystal's structure or ground state is in some doubt; see the notes after the results.", "values": {"unscreened_plasma_energy_of_free_electrons_eV": 5.37, "least_unscreened_plasma_energy_over_polarisations_eV": 5.3, "polarisation_of_plasmon_and_onset": "none, as they are those of the mean ε", "lowest_plasmon_eV": null, "interband_onset_eV": null, "reflectance_percent": {"450 nm": 52, "550 nm": 55, "633 nm": 60, "650 nm": 61}, "permittivity_at_633_nm": {"ε1": -6.4, "ε2": 20}, "dip_in_reflectance": {"wavelength_nm": 440, "reflectance_percent": 52}, "interband_ε2": {"0.5 eV": 76, "0.75 eV": 57, "1 eV": 34, "1.25 eV": 29, "1.5 eV": 23, "2 eV": 19, "3 eV": 16, "5 eV": 6.1}, "plasmonic_quality_−ε1/ε2_at_633_nm": 0.32, "colour_CIELAB": {"L*": 80, "a*": 2, "b*": 4, "C*": 4}, "sunlight_absorbed_by_an_opaque_piece_percent": 36, "daylight_through_a_10_nm_film_percent": 24, "width_of_hyperbolic_range_eV": 0.0, "absorption_of_a_small_sphere_in_water_um2_per_um3": {"400 to 700 nm": 15, "700 to 1350 nm": 4.8}, "mean_interband_ε2_from_800_to_2500_nm": 42}, "structure": {"cell": {"a": 5.849, "b": 8.357, "c": 4.177}, "sites": [["Fe", "4e", 0.25, 0.25, 0], ["Fe", "4h", 0.2436, 0, 0.5], ["Fe", "4j", 0, 0.2515, 0.5], ["Rh", "2a", 0, 0, 0], ["Pd", "2b", 0.5, 0, 0]], "relaxed_in": "r²SCAN", "starting_structure": "a calculated one from the Alexandria database"}, "ground_state": {"method": "r²SCAN", "program": "dft", "energy_above_hull_meV_per_atom": 47, "magnetic_order": "ferromagnetic"}, "notes_on_the_results": {"notes": ["The free electrons' plasma energy is 5.37 eV (5.3 along a, 5.4 along b and 5.4 along c). The mean ε₁ first rises through zero at 8.56 eV, but with an ε₂ of 2.1 that is too damped to count as a plasmon. With such a loss a zero counts only if its width is under a fifth of its energy, and this one's width is 1.76 eV. The mean ε has no plasmon up to 24 eV.", "The mean ε₂ of the transitions between bands is already over 1 at 0.3 eV, the lowest energy that is looked at, so no onset is given.", "At 633 nm, depending on the polarisation, it reflects 64% along a, 60% along b and 58% along c, a contrast of 6 points.", "The absorption of a small sphere of it in water has no strong, clear peak between 0.5 and 5 eV, but rises to 86 μm² per μm³ by 5 eV. The sphere's plasmon needs ε₁ near −3.5 and a small ε₂.", "The remaining notes are on the crystal's structure and ground state.", "The ground state leaves out spin–orbit coupling, which is strong on Rh, and can change or remove the moments, and with them the order and any gap."]}, "run_times": {"this_property": ["r²SCAN single point with independent-particle optics (8 atoms, 864 k-points, 432-point k-mesh for the optics, 151 bands, k·p interpolation between the k-points, spin-polarised): 71 s on 16 vCPUs (AMD EPYC)."]}}